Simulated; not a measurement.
{"formula": "TlPbCuBr4", "space_group": "P2_1/m", "property": "relaxed structure and formation energy", "method": {"name": "r²SCAN+rVV10", "program": "dft"}, "notes": ["A learned potential took the relaxation's first steps, and DFT finished it. No distortion of lower symmetry was looked for, except any that an order of spins or orbitals brings, so the crystal may be unstable against one.", "The values with spin–orbit coupling rest on a further run, with no atom moved. All the others leave it out. In our tests on four compounds of Pb, formation energies lay 0.12 eV per atom below measured enthalpies on average without the coupling, and 0.03 below with it.", "The hull is built from a list of measured and predicted phases of these elements, in the same method. Most of those were relaxed by a learned potential and then loosely by DFT, which in a few left the potential's cell as it was.", "In our tests the cohesive energies of 22 transition metals missed by 0.4 eV per atom on average, and a compound carries its elements' errors in proportion.", "Without spin–orbit coupling, which lowers free atoms of Tl, Pb, Bi and Po, the cohesive energy is too high.", "A label such as Br1 counts that element's sites, in the structure's order.", "The formation energy is relative to hcp Tl, fcc Pb, fcc Cu and solid Br₂.", "Our list of phases has no other structure of this formula, so none was compared.", "r²SCAN binds monovalent Cu in halides too weakly against divalent Cu and the metal, by 0.3 to 0.5 eV for each Cu atom in our tests against measurement. So it makes the real CuCl, CuBr and CuI unstable, and halides with less Cu too stable.", "r²SCAN+rVV10 puts Cu's and Ag's filled d levels too high, so such a compound's gap is typically 1 to 2 eV too narrow, and can close.", "With spin–orbit coupling a gap in r²SCAN+rVV10 is usually too narrow, so it needn't be nearer the real one than the gap without."], "structure": {"cell": {"a": 6.671, "b": 7.308, "c": 8.998, "beta": 110.11}, "sites": [["Tl", "2e", 0.2337, 0.25, 0.0577], ["Pb", "2e", 0.2322, 0.25, 0.5607], ["Cu", "2e", 0.7871, 0.25, 0.6936], ["Br", "2e", 0.5707, 0.25, 0.4124], ["Br", "2e", 0.5944, 0.25, 0.876], ["Br", "4f", 0.0249, 0.5122, 0.7329]], "relaxed_in": "r²SCAN+rVV10", "before_relaxation": {"source": "a calculated one from the Alexandria database", "space_group": "P2_1/m", "cell": {"a": 6.87, "b": 7.735, "c": 9.055, "beta": 108.61}, "sites": [["Tl", "2e", 0.2485, 0.25, 0.0593], ["Pb", "2e", 0.2176, 0.25, 0.5541], ["Cu", "2e", 0.8002, 0.25, 0.688], ["Br", "2e", 0.5582, 0.25, 0.4154], ["Br", "2e", 0.5729, 0.25, 0.8551], ["Br", "4f", 0.0135, 0.5089, 0.7311]]}}, "values": {"formation_energy_eV_per_atom": -0.807, "energy_above_hull_meV_per_atom": 33, "cohesive_energy_eV_per_atom": 3.02, "band_gap_eV": 1.94, "gap_is_direct": false, "least_direct_gap_eV": 2.03, "density_g_per_cm3": 6.41, "volume_Å3_per_atom": 29.42, "magnetic_order": "none", "formation_energy_with_spin_orbit_eV_per_atom": -0.74, "band_gap_with_spin_orbit_eV": 1.35, "least_direct_gap_with_spin_orbit_eV": 1.35, "dimensions_of_bonding": 3, "is_polar": false, "nearest_neighbours_Å": {"Cu–Br": 2.41, "Pb–Br": 2.99, "Tl–Br": 3.21}, "neighbours": {"Tl": "8 Br at 3.21 to 3.81 Å and 1 Cu at 3.59 Å [1 more Br at 4.01 Å]", "Pb": "6 Br at 2.99 to 3.13 Å [PbBr₆ trigonal prism]", "Cu": "4 Br (1 at 2.41, 2 at 2.43 and 1 at 2.44 Å) [CuBr₄ tetrahedron, angles 104 to 116°]", "Br1": "1 Cu at 2.44 Å, 1 Pb at 2.99 Å and 1 Tl at 3.21 Å", "Br2": "1 Cu at 2.41 Å, 1 Pb at 3.03 Å and 3 Tl (1 at 3.34 and 2 at 3.81 Å)", "Br3": "1 Cu at 2.43 Å, 2 Pb at 3.08 and 3.13 Å and 2 Tl at 3.37 and 3.43 Å"}, "shortest_distances_of_other_pairs_Å": {"Pb–Cu": 3.48}, "lowest_mixture_of_other_formulas": [{"formula": "TlPb2Br5", "space_group": "P2_1/c", "share_of_atoms": 0.571, "formation_energy_eV_per_atom": -1.051, "structure_is_from": "the Materials Project"}, {"formula": "Tl2CuBr3", "space_group": "Pnnm", "share_of_atoms": 0.214, "formation_energy_eV_per_atom": -0.763, "structure_is_by_analogy": true}, {"formula": "Cu3Br4", "space_group": "P-43m", "share_of_atoms": 0.188, "formation_energy_eV_per_atom": -0.405, "structure_is_from": "OQMD"}, {"formula": "Cu", "share_of_atoms": 0.027}], "energy_above_that_mixture_meV_per_atom": 33}, "notes_on_the_results": {"notes": ["Through its 8 Br, Tl shares faces with 2 Pb, edges with 4 Tl and 3 Cu, and corners with 2 Tl, 6 Pb and 2 Cu. Through its 6 Br, Pb shares faces with 2 Tl, edges with 2 Pb and 2 Cu, and corners with 6 Tl and 2 Cu. Through its 4 Br, Cu shares edges with 3 Tl and 2 Pb, and corners with 2 Tl and 2 Pb.", "No moments survive from a start with parallel spins.", "The band gap is indirect, from the zone-boundary point k = (0.5, 0, 0) to a point near k = (0.5, 0.23, 0). At their nearest, the two edges' k-points lie 0.20 Å⁻¹ apart. The least direct gap lies at a point near k = (0.5, 0.12, 0). Here k is in the reciprocal axes of the conventional cell."], "on_the_method": {"known_error": "On compounds with a large volume per atom in our tests, it missed measured formation enthalpies by 0.06 eV per atom and volumes by 1.7% on average. Its competing phases and elements may have used any of our builds. Put on one zero, their energies agreed within 0.13 meV per atom in nine of ten, but about one magnetic run in fifty ended in another state."}}, "run_times": {"relaxation_and_ground_state": ["The learned potential PET-MAD, first guess at the structure, which DFT may not use (14 atoms): 13 s on 4 vCPUs (AMD EPYC).", "r²SCAN+rVV10 single point, 2 runs (14 atoms): 6 s (20 k-points) and 21 s (24 k-points, spin-polarised) on 4 vCPUs (Intel Xeon).", "r²SCAN+rVV10 relaxation, 2 runs (14 atoms): 10 s (96 k-points, 2 steps) and 21 s (24 k-points, 10 steps) on 16 vCPUs (Intel Xeon).", "r²SCAN+rVV10 single point with band energies, 2 runs (14 atoms, 24 k-points): 11 s (bands at 86 k-points) and 14 s (bands at 67 k-points) on 16 vCPUs (Intel Xeon).", "r²SCAN+rVV10+SOC single point with band energies, 2 runs (14 atoms, 20 k-points): 20 s (bands at 14 k-points) and 26 s (with a search for the band edges over many further k-points) on 16 vCPUs (Intel Xeon).", "Together these used 30 vCPU-minutes."]}}